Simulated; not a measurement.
{"formula": "Ni5Pd2Pt5", "space_group": "C2/m", "property": "relaxed structure and formation energy", "method": {"name": "r²SCAN", "program": "dft", "known_error": "On magnetic metals in our tests, it missed measured formation enthalpies by 0.08 eV per atom and volumes by 2% on average. Its competing phases and elements may have used any of our builds. Put on one zero, their energies agreed within 0.13 meV per atom in nine of ten, but about one magnetic run in fifty ended in another state."}, "notes": ["A learned potential took the relaxation's first steps, and DFT finished it. No distortion of lower symmetry was looked for, except any that an order of spins or orbitals brings, so the crystal may be unstable against one.", "The values with spin–orbit coupling rest on a further run, with no atom moved and the spins started along c. All the others leave it out.", "The hull is built from a list of measured and predicted phases of these elements, in the same method. Most of those were relaxed by a learned potential and then loosely by DFT, which in a few left the potential's cell as it was.", "In our tests the cohesive energies of 22 transition metals missed by 0.4 eV per atom on average, and a compound carries its elements' errors in proportion.", "The states at the Fermi level are averaged over about 0.1 eV.", "A label such as Ni1 counts that element's sites, in the structure's order.", "The formation energy is relative to ferromagnetic fcc Ni, fcc Pd (ferromagnetic in r²SCAN, unlike the real metal; the moments lower that metal by about 10 meV per Pd atom) and fcc Pt.", "Our list of phases has no other structure of this formula, so none was compared.", "r²SCAN can give a metal moments that are too large, or that the real one lacks, and can choose the wrong order."], "structure": {"cell": {"a": 11.541, "b": 3.671, "c": 8.549, "beta": 116.61}, "sites": [["Ni", "2a", 0, 0, 0], ["Ni", "4i", 0.0808, 0, 0.745], ["Ni", "4i", 0.1688, 0, 0.4999], ["Pd", "4i", 0.3393, 0, 0.0049], ["Pt", "2d", 0, 0.5, 0.5], ["Pt", "4i", 0.2557, 0, 0.2594], ["Pt", "4i", 0.4168, 0, 0.7451]], "relaxed_in": "r²SCAN", "before_relaxation": {"source": "a calculated one from the Alexandria database", "space_group": "C2/m", "cell": {"a": 11.592, "b": 3.727, "c": 8.596, "beta": 116.55}, "sites": [["Ni", "2a", 0, 0, 0], ["Ni", "4i", 0.0806, 0, 0.7448], ["Ni", "4i", 0.1673, 0, 0.4999], ["Pd", "4i", 0.3381, 0, 0.0038], ["Pt", "2d", 0, 0.5, 0.5], ["Pt", "4i", 0.2548, 0, 0.2595], ["Pt", "4i", 0.4168, 0, 0.745]]}}, "values": {"formation_energy_eV_per_atom": -0.071, "energy_above_hull_meV_per_atom": 41, "cohesive_energy_eV_per_atom": 5.06, "band_gap_eV": 0.0, "states_at_fermi_level_per_eV_per_atom": 1.08, "unenhanced_sommerfeld_coefficient_mJ_per_K2_per_mol_of_atoms": 2.54, "density_g_per_cm3": 15.2, "volume_Å3_per_atom": 13.49, "magnetic_order": "ferromagnetic", "kind_of_order_is_decided_in_this_method": true, "net_moment_μB_per_formula_unit": 7.16, "formation_energy_with_spin_orbit_eV_per_atom": -0.067, "band_gap_with_spin_orbit_eV": 0.0, "states_at_fermi_level_with_spin_orbit_per_eV_per_atom": 1.11, "dimensions_of_bonding": 3, "is_polar": false, "nearest_neighbours_Å": {"Ni–Pt": 2.6, "Ni–Pd": 2.62}, "neighbours": {"Ni1": "4 Pd at 2.62 Å, 6 Pt (4 at 2.68 and 2 at 2.79 Å) and 2 Ni at 2.73 Å [cuboctahedron]", "Ni2": "6 Pt (2 at 2.62 and 4 at 2.64 Å), 3 Pd (2 at 2.65 and 1 at 2.81 Å) and 3 Ni (1 at 2.70, 1 at 2.71 and 1 at 2.73 Å) [cuboctahedron]", "Ni3": "8 Pt at 2.60 to 2.69 Å and 4 Ni (2 at 2.62, 1 at 2.70 and 1 at 2.71 Å) [cuboctahedron]", "Pd": "5 Ni (2 at 2.62, 2 at 2.65 and 1 at 2.81 Å), 5 Pt at 2.66 to 2.75 Å and 2 Pd at 2.73 Å [cuboctahedron]", "Pt1": "8 Ni (4 at 2.62 and 4 at 2.68 Å) and 4 Pt (2 at 2.64 and 2 at 2.67 Å) [cuboctahedron]", "Pt2": "6 Ni at 2.60 to 2.79 Å, 3 Pt (1 at 2.64 and 2 at 2.70 Å) and 3 Pd (2 at 2.73 and 1 at 2.75 Å) [cuboctahedron]", "Pt3": "7 Ni at 2.62 to 2.69 Å, 2 Pd at 2.66 and 2.74 Å and 3 Pt (1 at 2.67 and 2 at 2.70 Å) [cuboctahedron]"}, "lowest_mixture_of_other_formulas": [{"formula": "NiPt", "space_group": "P4/mmm", "share_of_atoms": 0.667, "formation_energy_eV_per_atom": -0.132, "structure_is_from": "the Materials Project"}, {"formula": "NiPd2Pt", "space_group": "P4mm", "share_of_atoms": 0.333, "formation_energy_eV_per_atom": -0.073, "structure_is_by_analogy": true}], "energy_above_that_mixture_meV_per_atom": 41}, "run_times": {"relaxation_and_ground_state": ["The learned potential PET-OMat, first guess at the structure, which DFT may not use (12 atoms): 11 s on 4 vCPUs (AMD EPYC).", "r²SCAN single point, 2 runs (12 atoms): 16 s (288 k-points, light settings) and 20 s (72 k-points, spin-polarised) on 4 vCPUs (AMD EPYC).", "r²SCAN single point, 53 runs (spin-polarised): from 11 s (12 atoms, 288 k-points, light settings) to 1.8 min (24 atoms, 144 k-points, light settings) on 16 vCPUs, summing to 33 min.", "r²SCAN relaxation, 3 runs (spin-polarised, 5 steps): from 28 s (12 atoms, 240 k-points) to 59 s (24 atoms, 120 k-points) on 16 vCPUs (AMD EPYC), summing to 2.2 min.", "r²SCAN single point with band energies, 2 runs (12 atoms, 525 k-points, bands at 210 k-points, spin-polarised): 55 to 65 s each on 16 vCPUs (AMD EPYC).", "r²SCAN single point with density of states (12 atoms, 135 k-points, 1,080-point k-mesh for the density of states, spin-polarised): 37 s on 16 vCPUs (AMD EPYC).", "r²SCAN+SOC single point with density of states (12 atoms, 135 k-points, 1,080-point k-mesh for the density of states): 81 s on 16 vCPUs (AMD EPYC).", "Together these used 10 vCPU-hours."]}}